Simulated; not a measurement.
{"formula": "K3CaCe2S6", "space_group": "C2/m", "property": "plasma frequency and Fermi velocity", "method": {"name": "r²SCAN+rVV10", "program": "The DFT code and BoltzTraP2 26.3.1", "known_error": "In our tests on 28 metals, its plasma frequencies missed the measured ones by 13% in the median and were mostly too high, most of all in the magnets Fe and FeSn, at 1.7 and 2.6 times the measured."}, "notes": ["BoltzTraP2 interpolated the bands from 1352 irreducible k-points. The sums over the Fermi surface are at 300 K, without spin–orbit coupling, averaged over magnetic domains. The plasma frequency is Drude's, unscreened. All electrons are taken to have one mean free path λ, which isn't calculated. Correlations that make electrons heavier are left out.", "These are the figures of the magnetic order that is given, and can change much with that order.", "Where Ce's 4f states lie at the Fermi level, their correlation can make the real velocity and plasma frequency far lower.", "The remaining notes are on the crystal's structure and ground state.", "r²SCAN leaves the 4f electron of trivalent Ce at the Fermi level, which can make an insulator a metal. A partly filled 4f shell has several states in r²SCAN, and a calculation can end in one that is up to 0.1 eV per atom above the lowest.", "r²SCAN+rVV10 can give a metal moments that are too large, or that the real one lacks, and can choose the wrong order."], "caution": "Some of these results are doubtful; see the notes after them.", "values": {"plasma_frequency_eV": 0.13, "rms_fermi_velocity_1e5_m_per_s": 0.12, "resistivity_times_mean_free_path_1e-16_ohm_m2": 347, "lowest_plasma_frequency_eV": 0.01, "highest_plasma_frequency_eV": 0.2, "resistivity_times_mean_free_path_along_best_axis_1e-16_ohm_m2": 156, "resistivity_times_mean_free_path_along_worst_axis_1e-16_ohm_m2": null}, "structure": {"cell": {"a": 7.174, "b": 12.417, "c": 7.617, "beta": 108.27}, "sites": [["K", "2a", 0, 0, 0], ["K", "4g", 0, 0.3364, 0], ["Ca", "2d", 0, 0.5, 0.5], ["Ce", "4h", 0, 0.1671, 0.5], ["S", "4i", 0.2277, 0, 0.706], ["S", "8j", 0.2395, 0.3292, 0.7067]], "relaxed_in": "r²SCAN+rVV10", "starting_structure": "a calculated one from the Alexandria database"}, "ground_state": {"method": "r²SCAN+rVV10", "program": "dft", "energy_above_hull_meV_per_atom": 0, "magnetic_order": "antiferromagnetic", "kind_of_order_is_decided_in_this_method": false}, "notes_on_the_results": {"notes": ["The plasma frequency is 0.20 eV along b, 0.12 along a and 0.01 normal to the ab plane, with a root mean square of 0.13. On their own k-mesh, these sums have 1.39 states per eV and atom at the Fermi level.", "The resistivity times λ is 156 × 10⁻¹⁶ Ω m² along b, 460 along a and 23000 normal to the ab plane, with a harmonic mean of 347. A product of over 999 isn't given as a value, since it is only rough, and the k-mesh's noise can make it far too low.", "A plasma frequency under 0.2 eV may be mostly the k-mesh's noise.", "The remaining notes are on the crystal's structure and ground state.", "The magnetic order is undecided, since the states that were compared may fill their orbitals differently.", "The ground state's Fermi level lies less than 0.1 eV above a gap of about 1.3 eV, with 2 electrons between them for every 24 atoms, and less than 0.1 eV below a gap of about 0.6 eV, with 2 holes between them for every 24 atoms."]}, "run_times": {"this_property": ["r²SCAN+rVV10 single point with band energies, 9 runs (24 atoms, 144 k-points, spin-polarised): from 85 s (bands at 71 k-points) to 6.1 min (bands at 320 k-points) on 16 vCPUs, summing to 35 min.", "BoltzTraP2, band interpolation and Boltzmann transport, 4 runs (24 atoms, 4 bands): from 2 s (71 irreducible k-points) to 7 s (1,352 irreducible k-points) on 4 vCPUs (AMD EPYC), summing to 13 s.", "Together these used 9.4 vCPU-hours."]}}